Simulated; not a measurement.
{"formula": "TeF4", "space_group": "P2_12_12_1", "property": "spin–orbit splittings at the band edges", "method": {"name": "r²SCAN with spin–orbit coupling", "program": "dft", "known_error": "In our tests on 11 semiconductors with no atom heavier than tellurium, r²SCAN's split-off energies were typically 5% under the measured ones (in Carrier and Wei, arXiv:cond-mat/0403409), while its gaps are usually too narrow, and its spin splittings have had only one test against measurement (Sakano et al., arXiv:1205.3005)."}, "notes": ["The bands, and so the gap, were made self-consistent with spin–orbit coupling, with no atom moved.", "Coordinates of k are in the reciprocal axes of the conventional cell.", "The remaining notes are on the crystal's structure and ground state.", "The gap of a halide in r²SCAN+rVV10 is typically 25 to 35% too narrow, by our tests.", "With spin–orbit coupling a gap in r²SCAN+rVV10 is usually too narrow, so it needn't be nearer the real one than the gap without."], "caution": "The crystal's structure or ground state is in some doubt; see the notes after the results.", "structure": {"cell": {"a": 4.894, "b": 6.445, "c": 8.972}, "sites": [["Te", "4a", 0.1484, -0.0064, 0.3707], ["F", "4a", 0.1215, 0.678, 0.252], ["F", "4a", 0.0098, 0.1161, 0.9389], ["F", "4a", 0.1642, 0.974, 0.6911], ["F", "4a", 0.2112, 0.7451, 0.9259]], "relaxed_in": "r²SCAN+rVV10", "starting_structure": "a measured one from the Crystallography Open Database"}, "values": {"r²SCAN_gap_without_the_coupling_eV": 4.99, "r²SCAN_gap_with_the_coupling_eV": 4.82, "valence_top_at": "near k = (0.43, 0, 0)", "conduction_bottom_at": "near k = (0.43, 0, 0)", "valence_spin_splitting_meV": 10, "conduction_spin_splitting_meV": 48, "conduction_spin_splitting_coefficient_α_eV_Å": 0.25}, "ground_state": {"method": "r²SCAN+rVV10", "program": "dft", "energy_above_hull_meV_per_atom": 0, "magnetic_order": "none"}, "notes_on_the_results": {"notes": ["Without the coupling, neither edge is a threefold level that lies clear of the other bands, so no split-off energy is given.", "Spins at the valence edge: the band's two branches lie 9.5 meV apart. The edge lies 0.094 Å⁻¹ from the zone-boundary point k = (0.5, 0, 0), where time reversal makes them meet, and 12 meV higher than the band there. That is more than the splitting, so the edge has been moved by something else, and no Rashba coefficient describes it. Close to that point the band's branches part by 2αk, with α of 0.28 eV Å along [1 0 0] and next to nothing across it, which doesn't count as the edge's.", "Spins at the conduction edge: the band's two branches lie 48 meV apart. The edge lies 0.094 Å⁻¹ from the zone-boundary point k = (0.5, 0, 0), where time reversal makes them meet, and 12 meV lower than the band there. Near that point they part by 2αk, with a linear coefficient α of 0.25 eV Å along [1 0 0] and next to nothing across it. The spins keep mostly to one axis, along [1 0 0]. Their component along it makes up 100% of their squared length, with each direction of k weighted by its splitting squared.", "The remaining notes are on the crystal's structure and ground state.", "Its volume ends 12% smaller and its cell's a ends 9% shorter than in the measured structure from which it began. The calculation leaves out thermal and zero-point expansion."]}, "run_times": {"this_property": ["r²SCAN single point, 2 runs (20 atoms): 13 s (36 k-points) and 33 s (144 k-points) on 4 vCPUs (AMD EPYC).", "r²SCAN single point with band energies (20 atoms, 36 k-points, bands at 72 k-points): 15 s on 16 vCPUs (AMD EPYC).", "r²SCAN single point with band energies, 2 runs (20 atoms, 36 k-points, bands at 20 k-points): 22 to 26 s each on 4 vCPUs (AMD EPYC).", "r²SCAN+SOC single point with band energies (20 atoms, 36 k-points, with a search for the band edges): 5.0 min on 16 vCPUs (AMD EPYC).", "Together these used 90 vCPU-minutes."]}}